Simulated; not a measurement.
{"material": "amorphous P₁O₂.₁₄N₀.₂₄ on 4H-SiC", "family": "amorphous insulators on GaN and silicon carbide", "design": {"channel": "4H-SiC", "host": "P", "guest": null, "share": 0.4, "nitrogen": 0.1}, "what": "one periodic stack of amorphous P₁O₂.₁₄N₀.₂₄ and 4H-SiC(0001), with two interfaces", "formula": "C120H24N9O76P31Si120", "method": "Quenched from the melt with the learned potential PET-MAD, and partly relaxed in r²SCAN with the channel's inner planes held. The barriers use this stack's line-up, HSE06 edges for the channel, and dielectric-dependent PBE0 edges for the vibrating glass. The channel is two mirrored halves, whose backs are capped with hydrogen and face each other across a gap.", "check_against_measurements": {"summary": "Barriers for holes were compared with 18 photoemission values from three groups, mostly of simple oxides on GaN. A change of insulator within one group's values was 0.63 eV off, against 1.03 eV for predicting no change, but among the metal oxides alone it was hardly better than predicting no change. Barriers for electrons failed the same check (1.6 eV off, no better than no change), and oxynitrides, the interface's own dipole and the other properties are unchecked.", "properties": {"barrier for holes": {"bar": "missed, with an error in a change of 0.63 eV, where 0.5 was allowed and predicting no change gives 1.03", "least_change_taken_as_resolved": "0.65 eV"}}, "failed": {"barrier for electrons": "an error in a change of 1.63 eV, against a bar of 0.50 and 1.60 for predicting no change"}}, "known_limit": "Against 12 measured cases on GaN and SiC, ten of this method's conduction edges were within about 0.8 eV, as often high as low. MgO's was about 3 eV too low, and that of an oxide of Al and Ti 1.5 eV too high. So a change in the barrier for electrons between insulators was no better than predicting none.", "caveats": ["By our own rule, a cell is partly crystallised if its cations' strongest Bragg peak is over half a perfect crystal's. Glassy ones have 0.15 to 0.4 of it, and some lie between.", "The hybrid's gaps of these glasses can miss those of real films by about 2 eV either way. Silica's is 9.9 eV against a measured 8.9 (Afanas'ev and Stesmans, 2000), and MgO's barriers on GaN are 2.3 eV for holes and 0.1 for electrons, against a measured 1.2 and 2.8 (Supardan and colleagues, 2019)."], "quench_ps": 13.8, "partly_crystallised": false, "strongest_bragg_peak_of_the_cations": 0.331, "barriers_ev": {"electrons": 4.689, "holes": 0.851}, "r2scan_gap_at_one_k_point_ev": 0.419, "largest_force_left_ev_angstrom": 0.188, "structure_from_learned_potential": {"lattice_angstrom": [[9.228, 5.328, 0.0], [-9.228, 5.328, 0.0], [0.0, 0.0, 48.885]], "sites_fractional": [["Si", 0.0001, 0.4963, 0.5601], ["Si", 0.163, 0.8348, 0.5604], ["Si", 0.0003, 0.9969, 0.5601], ["Si", 0.1641, 0.3352, 0.5597], ["Si", 0.3357, 0.6699, 0.5598], ["Si", 0.3379, 0.1746, 0.5602], ["Si", 0.5015, 0.4984, 0.5568], ["Si", 0.6601, 0.8285, 0.5609], ["Si", 0.5043, 0.0046, 0.5601], ["Si", 0.6663, 0.3358, 0.5608], ["Si", 0.8382, 0.6708, 0.5598], ["Si", 0.8394, 0.1722, 0.5599], ["C", 0.167, 0.668, 0.5489], ["C", 0.334, 0.0026, 0.5492], ["C", 0.1665, 0.1675, 0.5486], ["C", 0.3335, 0.5017, 0.5476], ["C", 0.5003, 0.8359, 0.5473], ["C", 0.501, 0.333, 0.5452], ["C", 0.6691, 0.6685, 0.5476], ["C", 0.831, 0.9979, 0.5495], ["C", 0.6704, 0.1699, 0.5481], ["C", 0.8356, 0.5019, 0.5484], ["C", 0.001, 0.8346, 0.5459], ["C", 0.0013, 0.3346, 0.5456], ["Si", 0.1664, 0.6668, 0.5093], ["Si", 0.3334, 0.0007, 0.5094], ["Si", 0.1666, 0.1668, 0.5092], ["Si", 0.3327, 0.5001, 0.5087], ["Si", 0.5003, 0.8339, 0.5087], ["Si", 0.5001, 0.3327, 0.5079], ["Si", 0.6677, 0.6675, 0.5087], ["Si", 0.8325, 0.9993, 0.5095], ["Si", 0.6674, 0.1675, 0.5092], ["Si", 0.8336, 0.5002, 0.5093], ["Si", 0.0002, 0.8334, 0.5082], ["Si", 1.0, 0.3335, 0.5081], ["C", 0.1667, 0.5, 0.4963], ["C", 0.3333, 0.8333, 0.4963], ["C", 0.1667, 1.0, 0.4963], ["C", 0.3333, 0.3333, 0.4963], ["C", 0.5, 0.6667, 0.4963], ["C", 0.5, 0.1667, 0.4963], ["C", 0.6667, 0.5, 0.4963], ["C", 0.8333, 0.8333, 0.4963], ["C", 0.6667, 1.0, 0.4963], ["C", 0.8333, 0.3333, 0.4963], ["C", 0.0, 0.6667, 0.4963], ["C", 0.0, 0.1667, 0.4963], ["Si", 0.1667, 0.5, 0.4576], ["Si", 0.3333, 0.8333, 0.4576], ["Si", 0.1667, 1.0, 0.4576], ["Si", 0.3333, 0.3333, 0.4576], ["Si", 0.5, 0.6667, 0.4576], ["Si", 0.5, 0.1667, 0.4576], ["Si", 0.6667, 0.5, 0.4576], ["Si", 0.8333, 0.8333, 0.4576], ["Si", 0.6667, 1.0, 0.4576], ["Si", 0.8333, 0.3333, 0.4576], ["Si", 0.0, 0.6667, 0.4576], ["Si", 0.0, 0.1667, 0.4576], ["C", 0.1667, 0.6667, 0.4447], ["C", 0.3333, 0.0, 0.4447], ["C", 0.1667, 0.1667, 0.4447], ["C", 0.3333, 0.5, 0.4447], ["C", 0.5, 0.8333, 0.4447], ["C", 0.5, 0.3333, 0.4447], ["C", 0.6667, 0.6667, 0.4447], ["C", 0.8333, 0.0, 0.4447], ["C", 0.6667, 0.1667, 0.4447], ["C", 0.8333, 0.5, 0.4447], ["C", 0.0, 0.8333, 0.4447], ["C", 0.0, 0.3333, 0.4447], ["Si", 0.1667, 0.6667, 0.4061], ["Si", 0.3333, 0.0, 0.4061], ["Si", 0.1667, 0.1667, 0.4061], ["Si", 0.3333, 0.5, 0.4061], ["Si", 0.5, 0.8333, 0.4061], ["Si", 0.5, 0.3333, 0.4061], ["Si", 0.6667, 0.6667, 0.4061], ["Si", 0.8333, 0.0, 0.4061], ["Si", 0.6667, 0.1667, 0.4061], ["Si", 0.8333, 0.5, 0.4061], ["Si", 0.0, 0.8333, 0.4061], ["Si", 0.0, 0.3333, 0.4061], ["C", 1.0, 0.5, 0.3933], ["C", 0.1667, 0.8333, 0.3933], ["C", 0.0, 0.0, 0.3933], ["C", 0.1667, 0.3333, 0.3933], ["C", 0.3333, 0.6667, 0.3933], ["C", 0.3333, 0.1667, 0.3933], ["C", 0.5, 0.5, 0.3933], ["C", 0.6667, 0.8333, 0.3933], ["C", 0.5, 1.0, 0.3933], ["C", 0.6667, 0.3333, 0.3933], ["C", 0.8333, 0.6667, 0.3933], ["C", 0.8333, 0.1667, 0.3933], ["Si", 1.0, 0.5, 0.3546], ["Si", 0.1667, 0.8333, 0.3546], ["Si", 0.0, 0.0, 0.3546], ["Si", 0.1667, 0.3333, 0.3546], ["Si", 0.3333, 0.6667, 0.3546], ["Si", 0.3333, 0.1667, 0.3546], ["Si", 0.5, 0.5, 0.3546], ["Si", 0.6667, 0.8333, 0.3546], ["Si", 0.5, 1.0, 0.3546], ["Si", 0.6667, 0.3333, 0.3546], ["Si", 0.8333, 0.6667, 0.3546], ["Si", 0.8333, 0.1667, 0.3546], ["C", 0.1667, 0.6667, 0.3417], ["C", 0.3333, 0.0, 0.3417], ["C", 0.1667, 0.1667, 0.3417], ["C", 0.3333, 0.5, 0.3417], ["C", 0.5, 0.8333, 0.3417], ["C", 0.5, 0.3333, 0.3417], ["C", 0.6667, 0.6667, 0.3417], ["C", 0.8333, 0.0, 0.3417], ["C", 0.6667, 0.1667, 0.3417], ["C", 0.8333, 0.5, 0.3417], ["C", 0.0, 0.8333, 0.3417], ["C", 0.0, 0.3333, 0.3417], ["H", 0.1667, 0.6667, 0.3198], ["H", 0.3333, 0.0, 0.3198], ["H", 0.1667, 0.1667, 0.3198], ["H", 0.3333, 0.5, 0.3198], ["H", 0.5, 0.8333, 0.3198], ["H", 0.5, 0.3333, 0.3198], ["H", 0.6667, 0.6667, 0.3198], ["H", 0.8333, 0.0, 0.3198], ["H", 0.6667, 0.1667, 0.3198], ["H", 0.8333, 0.5, 0.3198], ["H", 0.0, 0.8333, 0.3198], ["H", 0.0, 0.3333, 0.3198], ["Si", 0.9964, 0.4992, 0.0001], ["Si", 0.1697, 0.8451, 0.9988], ["Si", 0.998, 0.0032, 0.0009], ["Si", 0.1669, 0.3251, 0.997], ["Si", 0.3285, 0.6642, 0.9997], ["Si", 0.3381, 0.1697, 0.0013], ["Si", 0.5036, 0.5106, 0.9986], ["Si", 0.6658, 0.8328, 0.0011], ["Si", 0.5034, 0.9992, 0.0013], ["Si", 0.672, 0.34, 0.0005], ["Si", 0.8368, 0.6638, 0.001], ["Si", 0.8288, 0.1628, 0.0005], ["C", 0.1645, 0.6712, 0.0111], ["C", 0.3376, 0.0018, 0.013], ["C", 0.1688, 0.1643, 0.0135], ["C", 0.3311, 0.498, 0.0114], ["C", 0.4974, 0.8301, 0.0134], ["C", 0.503, 0.3407, 0.0114], ["C", 0.6707, 0.6693, 0.0126], ["C", 0.8307, 0.9996, 0.0138], ["C", 0.6662, 0.1693, 0.013], ["C", 0.8348, 0.5002, 0.0149], ["C", 0.0006, 0.8356, 0.0121], ["C", 1.0, 0.3315, 0.0109], ["Si", 0.1661, 0.6679, 0.051], ["Si", 0.3337, 0.9997, 0.0518], ["Si", 0.1671, 0.1666, 0.0517], ["Si", 0.3327, 0.4991, 0.0508], ["Si", 0.4992, 0.8323, 0.0519], ["Si", 0.5005, 0.3354, 0.0512], ["Si", 0.6672, 0.6671, 0.0516], ["Si", 0.8329, 1.0, 0.0521], ["Si", 0.6669, 0.1675, 0.0518], ["Si", 0.8336, 0.4998, 0.0525], ["Si", 0.0004, 0.8337, 0.0514], ["Si", 0.0001, 0.3328, 0.0508], ["C", 0.1667, 0.5, 0.0643], ["C", 0.3333, 0.8333, 0.0643], ["C", 0.1667, 1.0, 0.0643], ["C", 0.3333, 0.3333, 0.0643], ["C", 0.5, 0.6667, 0.0643], ["C", 0.5, 0.1667, 0.0643], ["C", 0.6667, 0.5, 0.0643], ["C", 0.8333, 0.8333, 0.0643], ["C", 0.6667, 1.0, 0.0643], ["C", 0.8333, 0.3333, 0.0643], ["C", 0.0, 0.6667, 0.0643], ["C", 0.0, 0.1667, 0.0643], ["Si", 0.1667, 0.5, 0.103], ["Si", 0.3333, 0.8333, 0.103], ["Si", 0.1667, 1.0, 0.103], ["Si", 0.3333, 0.3333, 0.103], ["Si", 0.5, 0.6667, 0.103], ["Si", 0.5, 0.1667, 0.103], ["Si", 0.6667, 0.5, 0.103], ["Si", 0.8333, 0.8333, 0.103], ["Si", 0.6667, 1.0, 0.103], ["Si", 0.8333, 0.3333, 0.103], ["Si", 0.0, 0.6667, 0.103], ["Si", 0.0, 0.1667, 0.103], ["C", 0.1667, 0.6667, 0.1159], ["C", 0.3333, 0.0, 0.1159], ["C", 0.1667, 0.1667, 0.1159], ["C", 0.3333, 0.5, 0.1159], ["C", 0.5, 0.8333, 0.1159], ["C", 0.5, 0.3333, 0.1159], ["C", 0.6667, 0.6667, 0.1159], ["C", 0.8333, 0.0, 0.1159], ["C", 0.6667, 0.1667, 0.1159], ["C", 0.8333, 0.5, 0.1159], ["C", 0.0, 0.8333, 0.1159], ["C", 0.0, 0.3333, 0.1159], ["Si", 0.1667, 0.6667, 0.1545], ["Si", 0.3333, 0.0, 0.1545], ["Si", 0.1667, 0.1667, 0.1545], ["Si", 0.3333, 0.5, 0.1545], ["Si", 0.5, 0.8333, 0.1545], ["Si", 0.5, 0.3333, 0.1545], ["Si", 0.6667, 0.6667, 0.1545], ["Si", 0.8333, 0.0, 0.1545], ["Si", 0.6667, 0.1667, 0.1545], ["Si", 0.8333, 0.5, 0.1545], ["Si", 0.0, 0.8333, 0.1545], ["Si", 0.0, 0.3333, 0.1545], ["C", 1.0, 0.5, 0.1673], ["C", 0.1667, 0.8333, 0.1673], ["C", 0.0, 0.0, 0.1673], ["C", 0.1667, 0.3333, 0.1673], ["C", 0.3333, 0.6667, 0.1673], ["C", 0.3333, 0.1667, 0.1673], ["C", 0.5, 0.5, 0.1673], ["C", 0.6667, 0.8333, 0.1673], ["C", 0.5, 1.0, 0.1673], ["C", 0.6667, 0.3333, 0.1673], ["C", 0.8333, 0.6667, 0.1673], ["C", 0.8333, 0.1667, 0.1673], ["Si", 1.0, 0.5, 0.206], ["Si", 0.1667, 0.8333, 0.206], ["Si", 0.0, 0.0, 0.206], ["Si", 0.1667, 0.3333, 0.206], ["Si", 0.3333, 0.6667, 0.206], ["Si", 0.3333, 0.1667, 0.206], ["Si", 0.5, 0.5, 0.206], ["Si", 0.6667, 0.8333, 0.206], ["Si", 0.5, 1.0, 0.206], ["Si", 0.6667, 0.3333, 0.206], ["Si", 0.8333, 0.6667, 0.206], ["Si", 0.8333, 0.1667, 0.206], ["C", 0.1667, 0.6667, 0.2189], ["C", 0.3333, 0.0, 0.2189], ["C", 0.1667, 0.1667, 0.2189], ["C", 0.3333, 0.5, 0.2189], ["C", 0.5, 0.8333, 0.2189], ["C", 0.5, 0.3333, 0.2189], ["C", 0.6667, 0.6667, 0.2189], ["C", 0.8333, 0.0, 0.2189], ["C", 0.6667, 0.1667, 0.2189], ["C", 0.8333, 0.5, 0.2189], ["C", 0.0, 0.8333, 0.2189], ["C", 0.0, 0.3333, 0.2189], ["H", 0.1667, 0.6667, 0.2408], ["H", 0.3333, 0.0, 0.2408], ["H", 0.1667, 0.1667, 0.2408], ["H", 0.3333, 0.5, 0.2408], ["H", 0.5, 0.8333, 0.2408], ["H", 0.5, 0.3333, 0.2408], ["H", 0.6667, 0.6667, 0.2408], ["H", 0.8333, 0.0, 0.2408], ["H", 0.6667, 0.1667, 0.2408], ["H", 0.8333, 0.5, 0.2408], ["H", 0.0, 0.8333, 0.2408], ["H", 0.0, 0.3333, 0.2408], ["O", 0.1426, 0.3389, 0.593], ["O", 0.4026, 0.0222, 0.6352], ["O", 0.4654, 0.1556, 0.8406], ["P", 0.4684, 0.4607, 0.7046], ["N", 0.464, 0.9472, 0.8856], ["O", 0.7124, 0.6991, 0.927], ["O", 0.5635, 0.9523, 0.6906], ["O", 0.1669, 0.0828, 0.9331], ["P", 0.2643, 0.0368, 0.9473], ["O", 0.7264, 0.1793, 0.8849], ["P", 0.4949, 0.8658, 0.8059], ["O", 0.8347, 0.5029, 0.9234], ["P", 0.5974, 0.6861, 0.9443], ["O", 0.986, 0.0119, 0.968], ["P", 0.5122, 0.3516, 0.6031], ["O", 0.9706, 0.4979, 0.9668], ["P", 0.3986, 0.1664, 0.8159], ["O", 0.6246, 0.6766, 0.8575], ["O", 0.5249, 0.9942, 0.9673], ["P", 0.3067, 0.6497, 0.7657], ["O", 0.6237, 0.7984, 0.5948], ["N", 0.5296, 0.8376, 0.8347], ["O", 0.6868, 0.9232, 0.8773], ["O", 0.2994, 0.2775, 0.7646], ["O", 0.1349, 0.8338, 0.5938], ["O", 0.3167, 0.6595, 0.9666], ["P", 0.3568, 0.0832, 0.6605], ["O", 0.9953, 0.8361, 0.6372], ["O", 0.2431, 0.6528, 0.699], ["O", 0.7925, 0.8551, 0.6817], ["O", 0.9721, 0.5844, 0.6614], ["O", 0.5138, 0.1947, 0.6733], ["P", 0.3243, 0.8962, 0.9022], ["P", 0.6469, 0.8192, 0.8511], ["P", 0.4395, 0.3513, 0.7847], ["O", 0.3621, 0.4556, 0.7266], ["O", 0.9877, 0.1425, 0.8102], ["O", 0.3182, 0.7889, 0.9265], ["P", 0.6579, 0.9889, 0.954], ["O", 0.503, 0.4827, 0.5901], ["O", 0.5107, 0.0031, 0.5934], ["O", 0.5034, 0.3821, 0.6338], ["O", 0.3491, 0.713, 0.7946], ["O", 0.0663, 0.9958, 0.8431], ["P", 0.6027, 0.2871, 0.6986], ["P", 0.9506, 0.003, 0.8218], ["O", 0.8302, 0.6433, 0.6973], ["P", 0.1474, 0.6554, 0.72], ["O", 0.7989, 0.9124, 0.8339], ["P", 0.4955, 0.5091, 0.6507], ["O", 0.0015, 0.972, 0.5935], ["N", 0.1777, 0.6488, 0.7514], ["P", 0.0043, 0.3347, 0.6077], ["P", 0.3057, 0.6419, 0.9343], ["O", 0.4825, 0.2269, 0.7863], ["N", 0.6456, 0.3397, 0.5948], ["P", 0.62, 0.8439, 0.7549], ["O", 0.0023, 0.4698, 0.5934], ["P", 0.8363, 0.5016, 0.9527], ["O", 0.2404, 0.0804, 0.7185], ["O", 0.6985, 0.3659, 0.9672], ["O", 0.9761, 0.5417, 0.7141], ["O", 0.2939, 0.9498, 0.6804], ["P", 0.1084, 0.9087, 0.8212], ["P", 0.0666, 0.1506, 0.9468], ["N", 0.397, 0.4341, 0.6757], ["O", 0.2726, 0.4885, 0.77], ["O", 0.495, 0.8517, 0.6321], ["O", 0.9794, 0.8958, 0.8018], ["O", 0.4647, 0.6696, 0.9272], ["O", 0.1844, 0.8929, 0.9649], ["N", 0.1648, 0.2913, 0.9639], ["O", 0.7309, 0.8199, 0.7436], ["O", 0.6203, 0.8636, 0.7861], ["P", 0.9983, 0.8347, 0.6078], ["O", 0.0074, 0.3336, 0.637], ["O", 0.1894, 0.512, 0.9226], ["O", 0.184, 0.8525, 0.8902], ["O", 0.9722, 0.1426, 0.9247], ["O", 0.6514, 0.9871, 0.9238], ["O", 0.6642, 0.603, 0.6587], ["O", 0.3635, 0.0302, 0.9259], ["O", 0.3526, 0.6822, 0.5937], ["O", 0.6797, 0.1244, 0.6351], ["O", 0.5254, 0.5537, 0.9655], ["O", 0.625, 0.1831, 0.7178], ["O", 0.4739, 0.9846, 0.7969], ["O", 0.1311, 0.8023, 0.7177], ["P", 0.6315, 0.026, 0.8891], ["P", 0.7299, 0.7019, 0.6859], ["N", 0.453, 0.5991, 0.6321], ["O", 0.7912, 0.1231, 0.967], ["O", 0.3698, 0.3059, 0.8144], ["O", 0.8715, 0.1978, 0.5929], ["O", 0.2483, 0.0366, 0.8061], ["P", 0.2576, 0.9573, 0.7122], ["P", 0.238, 0.3627, 0.7485], ["P", 0.8958, 0.5458, 0.6871], ["O", 0.3627, 0.2138, 0.5938], ["O", 0.3921, 0.9583, 0.727], ["O", 0.7566, 0.3846, 0.6861], ["O", 0.4533, 0.7253, 0.7481], ["N", 0.5374, 0.3661, 0.7139], ["N", 0.6498, 0.8374, 0.9651], ["P", 0.4835, 0.7263, 0.6137], ["O", 0.095, 0.2855, 0.7369], ["O", 0.5441, 0.4986, 0.777], ["O", 0.36, 0.1598, 0.9678], ["O", 0.8624, 0.6999, 0.5933], ["P", 0.5405, 0.0157, 0.625], ["O", 0.6241, 0.9879, 0.7427], ["P", 0.5525, 0.0088, 0.7168], ["O", 0.5943, 0.627, 0.706], ["O", 0.1209, 0.7831, 0.8273], ["O", 0.2663, 0.1419, 0.6528], ["O", 0.8426, 0.6391, 0.968]]}, "structure_after_r2scan": {"lattice_angstrom": [[9.228, 5.328, 0.0], [-9.228, 5.328, 0.0], [0.0, 0.0, 48.885]], "sites_fractional": [["Si", 0.9992, 0.4953, 0.5605], ["Si", 0.1625, 0.8335, 0.5605], ["Si", 0.9997, 0.9958, 0.5606], ["Si", 0.163, 0.334, 0.56], ["Si", 0.3359, 0.6681, 0.5604], ["Si", 0.3368, 0.1727, 0.5604], ["Si", 0.4997, 0.4966, 0.5573], ["Si", 0.6598, 0.8277, 0.5613], ["Si", 0.5012, 0.0022, 0.5608], ["Si", 0.6653, 0.335, 0.5614], ["Si", 0.8371, 0.6694, 0.56], ["Si", 0.8381, 0.1708, 0.5605], ["C", 0.1671, 0.6668, 0.5492], ["C", 0.333, 0.0014, 0.5491], ["C", 0.1658, 0.1666, 0.5488], ["C", 0.3325, 0.5003, 0.5476], ["C", 0.4997, 0.835, 0.5476], ["C", 0.5001, 0.332, 0.5453], ["C", 0.6676, 0.6669, 0.5478], ["C", 0.8307, 0.9971, 0.5498], ["C", 0.6686, 0.1679, 0.5487], ["C", 0.8349, 0.5008, 0.5485], ["C", 0.0002, 0.8336, 0.5459], ["C", 0.0001, 0.3332, 0.5458], ["Si", 0.1666, 0.6665, 0.5095], ["Si", 0.3332, 0.0005, 0.5095], ["Si", 0.1666, 0.1666, 0.5094], ["Si", 0.3325, 0.4998, 0.5089], ["Si", 0.5002, 0.8338, 0.5091], ["Si", 0.5, 0.3326, 0.5081], ["Si", 0.6675, 0.6671, 0.509], ["Si", 0.8324, 0.9991, 0.5097], ["Si", 0.6671, 0.1671, 0.5096], ["Si", 0.8335, 0.4999, 0.5095], ["Si", 0.0001, 0.8333, 0.5084], ["Si", 0.9998, 0.3333, 0.5084], ["C", 0.1667, 0.5, 0.4963], ["C", 0.3333, 0.8333, 0.4963], ["C", 0.1667, 1.0, 0.4963], ["C", 0.3333, 0.3333, 0.4963], ["C", 0.5, 0.6667, 0.4963], ["C", 0.5, 0.1667, 0.4963], ["C", 0.6667, 0.5, 0.4963], ["C", 0.8333, 0.8333, 0.4963], ["C", 0.6667, 1.0, 0.4963], ["C", 0.8333, 0.3333, 0.4963], ["C", 0.0, 0.6667, 0.4963], ["C", 0.0, 0.1667, 0.4963], ["Si", 0.1667, 0.5, 0.4576], ["Si", 0.3333, 0.8333, 0.4576], ["Si", 0.1667, 1.0, 0.4576], ["Si", 0.3333, 0.3333, 0.4576], ["Si", 0.5, 0.6667, 0.4576], ["Si", 0.5, 0.1667, 0.4576], ["Si", 0.6667, 0.5, 0.4576], ["Si", 0.8333, 0.8333, 0.4576], ["Si", 0.6667, 1.0, 0.4576], ["Si", 0.8333, 0.3333, 0.4576], ["Si", 0.0, 0.6667, 0.4576], ["Si", 0.0, 0.1667, 0.4576], ["C", 0.1667, 0.6667, 0.4447], ["C", 0.3333, 0.0, 0.4447], ["C", 0.1667, 0.1667, 0.4447], ["C", 0.3333, 0.5, 0.4447], ["C", 0.5, 0.8333, 0.4447], ["C", 0.5, 0.3333, 0.4447], ["C", 0.6667, 0.6667, 0.4447], ["C", 0.8333, 0.0, 0.4447], ["C", 0.6667, 0.1667, 0.4447], ["C", 0.8333, 0.5, 0.4447], ["C", 0.0, 0.8333, 0.4447], ["C", 0.0, 0.3333, 0.4447], ["Si", 0.1667, 0.6667, 0.4061], ["Si", 0.3333, 0.0, 0.4061], ["Si", 0.1667, 0.1667, 0.4061], ["Si", 0.3333, 0.5, 0.4061], ["Si", 0.5, 0.8333, 0.4061], ["Si", 0.5, 0.3333, 0.4061], ["Si", 0.6667, 0.6667, 0.4061], ["Si", 0.8333, 0.0, 0.4061], ["Si", 0.6667, 0.1667, 0.4061], ["Si", 0.8333, 0.5, 0.4061], ["Si", 0.0, 0.8333, 0.4061], ["Si", 0.0, 0.3333, 0.4061], ["C", 1.0, 0.5, 0.3933], ["C", 0.1667, 0.8333, 0.3933], ["C", 0.0, 0.0, 0.3933], ["C", 0.1667, 0.3333, 0.3933], ["C", 0.3333, 0.6667, 0.3933], ["C", 0.3333, 0.1667, 0.3933], ["C", 0.5, 0.5, 0.3933], ["C", 0.6667, 0.8333, 0.3933], ["C", 0.5, 1.0, 0.3933], ["C", 0.6667, 0.3333, 0.3933], ["C", 0.8333, 0.6667, 0.3933], ["C", 0.8333, 0.1667, 0.3933], ["Si", 1.0, 0.5, 0.3546], ["Si", 0.1667, 0.8333, 0.3546], ["Si", 0.0, 0.0, 0.3546], ["Si", 0.1667, 0.3333, 0.3546], ["Si", 0.3333, 0.6667, 0.3546], ["Si", 0.3333, 0.1667, 0.3546], ["Si", 0.5, 0.5, 0.3546], ["Si", 0.6667, 0.8333, 0.3546], ["Si", 0.5, 1.0, 0.3546], ["Si", 0.6667, 0.3333, 0.3546], ["Si", 0.8333, 0.6667, 0.3546], ["Si", 0.8333, 0.1667, 0.3546], ["C", 0.1667, 0.6667, 0.3417], ["C", 0.3333, 0.0, 0.3417], ["C", 0.1667, 0.1667, 0.3417], ["C", 0.3333, 0.5, 0.3417], ["C", 0.5, 0.8333, 0.3417], ["C", 0.5, 0.3333, 0.3417], ["C", 0.6667, 0.6667, 0.3417], ["C", 0.8333, 0.0, 0.3417], ["C", 0.6667, 0.1667, 0.3417], ["C", 0.8333, 0.5, 0.3417], ["C", 0.0, 0.8333, 0.3417], ["C", 0.0, 0.3333, 0.3417], ["H", 0.1667, 0.6667, 0.3198], ["H", 0.3333, 0.0, 0.3198], ["H", 0.1667, 0.1667, 0.3198], ["H", 0.3333, 0.5, 0.3198], ["H", 0.5, 0.8333, 0.3198], ["H", 0.5, 0.3333, 0.3198], ["H", 0.6667, 0.6667, 0.3198], ["H", 0.8333, 0.0, 0.3198], ["H", 0.6667, 0.1667, 0.3198], ["H", 0.8333, 0.5, 0.3198], ["H", 0.0, 0.8333, 0.3198], ["H", 0.0, 0.3333, 0.3198], ["Si", 0.996, 0.4984, 0.0002], ["Si", 0.1681, 0.8427, 0.9993], ["Si", 0.9974, 0.0013, 0.0011], ["Si", 0.1655, 0.3227, 0.9971], ["Si", 0.3271, 0.6631, 0.9997], ["Si", 0.3367, 0.168, 0.0013], ["Si", 0.5018, 0.5092, 0.9987], ["Si", 0.6653, 0.8318, 0.0012], ["Si", 0.5027, 0.998, 0.0013], ["Si", 0.6711, 0.3387, 0.0004], ["Si", 0.8359, 0.6628, 0.001], ["Si", 0.8283, 0.1621, 0.0005], ["C", 0.1637, 0.6699, 0.0115], ["C", 0.337, 0.0005, 0.0131], ["C", 0.1681, 0.1628, 0.0138], ["C", 0.33, 0.4972, 0.0115], ["C", 0.4964, 0.829, 0.0135], ["C", 0.502, 0.3393, 0.0113], ["C", 0.6699, 0.6679, 0.0128], ["C", 0.8306, 0.9991, 0.014], ["C", 0.6656, 0.1685, 0.0131], ["C", 0.8339, 0.4991, 0.015], ["C", 0.9993, 0.834, 0.0124], ["C", 0.9993, 0.3309, 0.0111], ["Si", 0.1659, 0.6676, 0.0509], ["Si", 0.3337, 0.9994, 0.0517], ["Si", 0.167, 0.1661, 0.0516], ["Si", 0.3323, 0.4988, 0.0506], ["Si", 0.4989, 0.8321, 0.0517], ["Si", 0.5003, 0.3351, 0.051], ["Si", 0.6672, 0.6669, 0.0515], ["Si", 0.8328, 0.9998, 0.0519], ["Si", 0.6667, 0.1675, 0.0516], ["Si", 0.8334, 0.4996, 0.0523], ["Si", 0.0001, 0.8333, 0.0513], ["Si", 0.9999, 0.3326, 0.0506], ["C", 0.1667, 0.5, 0.0643], ["C", 0.3333, 0.8333, 0.0643], ["C", 0.1667, 1.0, 0.0643], ["C", 0.3333, 0.3333, 0.0643], ["C", 0.5, 0.6667, 0.0643], ["C", 0.5, 0.1667, 0.0643], ["C", 0.6667, 0.5, 0.0643], ["C", 0.8333, 0.8333, 0.0643], ["C", 0.6667, 1.0, 0.0643], ["C", 0.8333, 0.3333, 0.0643], ["C", 0.0, 0.6667, 0.0643], ["C", 0.0, 0.1667, 0.0643], ["Si", 0.1667, 0.5, 0.103], ["Si", 0.3333, 0.8333, 0.103], ["Si", 0.1667, 1.0, 0.103], ["Si", 0.3333, 0.3333, 0.103], ["Si", 0.5, 0.6667, 0.103], ["Si", 0.5, 0.1667, 0.103], ["Si", 0.6667, 0.5, 0.103], ["Si", 0.8333, 0.8333, 0.103], ["Si", 0.6667, 1.0, 0.103], ["Si", 0.8333, 0.3333, 0.103], ["Si", 0.0, 0.6667, 0.103], ["Si", 0.0, 0.1667, 0.103], ["C", 0.1667, 0.6667, 0.1159], ["C", 0.3333, 0.0, 0.1159], ["C", 0.1667, 0.1667, 0.1159], ["C", 0.3333, 0.5, 0.1159], ["C", 0.5, 0.8333, 0.1159], ["C", 0.5, 0.3333, 0.1159], ["C", 0.6667, 0.6667, 0.1159], ["C", 0.8333, 0.0, 0.1159], ["C", 0.6667, 0.1667, 0.1159], ["C", 0.8333, 0.5, 0.1159], ["C", 0.0, 0.8333, 0.1159], ["C", 0.0, 0.3333, 0.1159], ["Si", 0.1667, 0.6667, 0.1545], ["Si", 0.3333, 0.0, 0.1545], ["Si", 0.1667, 0.1667, 0.1545], ["Si", 0.3333, 0.5, 0.1545], ["Si", 0.5, 0.8333, 0.1545], ["Si", 0.5, 0.3333, 0.1545], ["Si", 0.6667, 0.6667, 0.1545], ["Si", 0.8333, 0.0, 0.1545], ["Si", 0.6667, 0.1667, 0.1545], ["Si", 0.8333, 0.5, 0.1545], ["Si", 0.0, 0.8333, 0.1545], ["Si", 0.0, 0.3333, 0.1545], ["C", 1.0, 0.5, 0.1673], ["C", 0.1667, 0.8333, 0.1673], ["C", 0.0, 0.0, 0.1673], ["C", 0.1667, 0.3333, 0.1673], ["C", 0.3333, 0.6667, 0.1673], ["C", 0.3333, 0.1667, 0.1673], ["C", 0.5, 0.5, 0.1673], ["C", 0.6667, 0.8333, 0.1673], ["C", 0.5, 1.0, 0.1673], ["C", 0.6667, 0.3333, 0.1673], ["C", 0.8333, 0.6667, 0.1673], ["C", 0.8333, 0.1667, 0.1673], ["Si", 1.0, 0.5, 0.206], ["Si", 0.1667, 0.8333, 0.206], ["Si", 0.0, 0.0, 0.206], ["Si", 0.1667, 0.3333, 0.206], ["Si", 0.3333, 0.6667, 0.206], ["Si", 0.3333, 0.1667, 0.206], ["Si", 0.5, 0.5, 0.206], ["Si", 0.6667, 0.8333, 0.206], ["Si", 0.5, 1.0, 0.206], ["Si", 0.6667, 0.3333, 0.206], ["Si", 0.8333, 0.6667, 0.206], ["Si", 0.8333, 0.1667, 0.206], ["C", 0.1667, 0.6667, 0.2189], ["C", 0.3333, 0.0, 0.2189], ["C", 0.1667, 0.1667, 0.2189], ["C", 0.3333, 0.5, 0.2189], ["C", 0.5, 0.8333, 0.2189], ["C", 0.5, 0.3333, 0.2189], ["C", 0.6667, 0.6667, 0.2189], ["C", 0.8333, 0.0, 0.2189], ["C", 0.6667, 0.1667, 0.2189], ["C", 0.8333, 0.5, 0.2189], ["C", 0.0, 0.8333, 0.2189], ["C", 0.0, 0.3333, 0.2189], ["H", 0.1667, 0.6667, 0.2408], ["H", 0.3333, 0.0, 0.2408], ["H", 0.1667, 0.1667, 0.2408], ["H", 0.3333, 0.5, 0.2408], ["H", 0.5, 0.8333, 0.2408], ["H", 0.5, 0.3333, 0.2408], ["H", 0.6667, 0.6667, 0.2408], ["H", 0.8333, 0.0, 0.2408], ["H", 0.6667, 0.1667, 0.2408], ["H", 0.8333, 0.5, 0.2408], ["H", 0.0, 0.8333, 0.2408], ["H", 0.0, 0.3333, 0.2408], ["O", 0.1414, 0.3384, 0.5933], ["O", 0.3835, 0.0012, 0.6371], ["O", 0.4251, 0.1231, 0.8431], ["P", 0.4388, 0.437, 0.7058], ["N", 0.4542, 0.9303, 0.8876], ["O", 0.7084, 0.6933, 0.9276], ["O", 0.5488, 0.9411, 0.6918], ["O", 0.1663, 0.0791, 0.9332], ["P", 0.2616, 0.0315, 0.9477], ["O", 0.6919, 0.1934, 0.8921], ["P", 0.4616, 0.8396, 0.8075], ["O", 0.8374, 0.502, 0.9234], ["P", 0.5944, 0.6855, 0.9444], ["O", 0.9858, 0.0067, 0.9681], ["P", 0.5085, 0.3485, 0.6038], ["O", 0.971, 0.4975, 0.967], ["P", 0.3623, 0.1398, 0.8183], ["O", 0.5452, 0.6873, 0.8759], ["O", 0.5254, 0.9929, 0.9673], ["P", 0.2841, 0.6184, 0.768], ["O", 0.6255, 0.7989, 0.5952], ["N", 0.5046, 0.8265, 0.8362], ["O", 0.6945, 0.9694, 0.873], ["O", 0.2819, 0.2507, 0.7653], ["O", 0.1343, 0.8316, 0.5938], ["O", 0.3092, 0.66, 0.9668], ["P", 0.3352, 0.0608, 0.6627], ["O", 0.9968, 0.8308, 0.6374], ["O", 0.2174, 0.6216, 0.7015], ["O", 0.7824, 0.8308, 0.688], ["O", 0.9396, 0.5657, 0.6661], ["O", 0.4914, 0.1697, 0.6757], ["P", 0.3111, 0.8862, 0.9022], ["P", 0.6064, 0.8113, 0.8577], ["P", 0.4188, 0.3243, 0.7863], ["O", 0.3209, 0.4201, 0.726], ["O", 0.8919, 0.0763, 0.8208], ["O", 0.2844, 0.7633, 0.925], ["P", 0.6585, 0.9876, 0.9539], ["O", 0.4957, 0.4773, 0.5907], ["O", 0.4948, 0.996, 0.5942], ["O", 0.4972, 0.3746, 0.6345], ["O", 0.3258, 0.6751, 0.7973], ["O", 0.0216, 0.9546, 0.8476], ["P", 0.5738, 0.2609, 0.7017], ["P", 0.8889, 0.9442, 0.8287], ["O", 0.7963, 0.6062, 0.7045], ["P", 0.1241, 0.626, 0.7227], ["O", 0.7468, 0.8205, 0.8418], ["P", 0.4907, 0.5007, 0.6525], ["O", 0.0011, 0.9698, 0.5939], ["N", 0.1553, 0.6208, 0.7541], ["P", 0.0035, 0.3343, 0.6081], ["P", 0.2987, 0.6323, 0.9345], ["O", 0.4521, 0.1942, 0.7893], ["N", 0.6439, 0.3414, 0.5952], ["P", 0.5957, 0.8176, 0.7576], ["O", 0.0002, 0.4686, 0.5937], ["P", 0.837, 0.5008, 0.9526], ["O", 0.221, 0.0509, 0.7212], ["O", 0.6992, 0.3651, 0.9671], ["O", 0.9522, 0.5106, 0.7178], ["O", 0.2685, 0.9243, 0.6819], ["P", 0.0715, 0.882, 0.8241], ["P", 0.0649, 0.1448, 0.9468], ["N", 0.3805, 0.4217, 0.6757], ["O", 0.2509, 0.4576, 0.7716], ["O", 0.4936, 0.8483, 0.6323], ["O", 0.9361, 0.8627, 0.8058], ["O", 0.463, 0.6773, 0.9285], ["O", 0.1793, 0.8896, 0.9656], ["N", 0.1623, 0.2838, 0.9644], ["O", 0.708, 0.7923, 0.7475], ["O", 0.5929, 0.8428, 0.7884], ["P", 0.9982, 0.8322, 0.608], ["O", 0.0086, 0.3352, 0.6374], ["O", 0.1919, 0.4913, 0.9248], ["O", 0.1756, 0.8585, 0.8902], ["O", 0.9677, 0.1355, 0.9252], ["O", 0.6519, 0.9827, 0.9239], ["O", 0.6538, 0.5838, 0.6631], ["O", 0.3588, 0.0177, 0.9271], ["O", 0.3551, 0.6752, 0.5943], ["O", 0.6631, 0.1242, 0.6353], ["O", 0.5201, 0.5531, 0.9657], ["O", 0.5866, 0.1551, 0.7221], ["O", 0.4218, 0.9423, 0.7964], ["O", 0.1057, 0.7718, 0.7195], ["P", 0.6198, 0.0375, 0.8906], ["P", 0.7094, 0.6767, 0.6917], ["N", 0.4669, 0.6032, 0.6334], ["O", 0.791, 0.1221, 0.9672], ["O", 0.3465, 0.2874, 0.8159], ["O", 0.8706, 0.1967, 0.5936], ["O", 0.2058, 0.019, 0.8094], ["P", 0.2334, 0.926, 0.714], ["P", 0.2109, 0.3293, 0.7504], ["P", 0.8671, 0.5174, 0.692], ["O", 0.3611, 0.2088, 0.5942], ["O", 0.365, 0.919, 0.7282], ["O", 0.7317, 0.3544, 0.6907], ["O", 0.4302, 0.6967, 0.7504], ["N", 0.506, 0.3417, 0.7153], ["N", 0.6508, 0.8371, 0.9655], ["P", 0.4867, 0.7238, 0.6145], ["O", 0.0626, 0.2455, 0.7417], ["O", 0.5277, 0.469, 0.7782], ["O", 0.3584, 0.1556, 0.9678], ["O", 0.8615, 0.6982, 0.5934], ["P", 0.5258, 0.0086, 0.6259], ["O", 0.6011, 0.9598, 0.7441], ["P", 0.5288, 0.9836, 0.7188], ["O", 0.5639, 0.6034, 0.7092], ["O", 0.0943, 0.7613, 0.8284], ["O", 0.2489, 0.1235, 0.6545], ["O", 0.8427, 0.6376, 0.968]]}, "definitions": "The barrier for holes is the channel's valence edge less the insulator's, and that for electrons is the insulator's conduction edge less the channel's. By our own rule, the glass's valence edge passes over one filled level for every 20 anions, which in oxides usually puts it 0.2 to 0.7 eV under the highest, and with nitrogen can put it further. Its conduction edge passes over up to as many empty levels that are spread over fewer than ten atoms.", "run_times": ["r²SCAN and HSE06 on the channel's crystal (8 atoms): 8 s on 16 vCPUs (Intel Xeon).", "melt, quench and vibrations of the glass with PET-MAD, 6 runs (115 atoms): 1,892 to 2,780 s each on 4 vCPUs (AMD EPYC).", "r²SCAN relaxation of the glass in the DFT code, 4 runs (115 atoms): 360 to 850 s each on 16 vCPUs (AMD EPYC, Intel Xeon).", "levels of the glass in the DFT code, once with HSE06 and twice with dielectric-dependent PBE0, 4 runs (115 atoms): 270 to 405 s each on 16 vCPUs (AMD EPYC).", "r²SCAN relaxation of the glass in the DFT code, with no result, 2 runs: 661 to 1,967 s each on 16 vCPUs (AMD EPYC).", "melt and quench of the insulator on the channel with PET-MAD, 10 runs (284 atoms): 868 to 2,137 s each on 16 vCPUs (AMD EPYC, Intel Xeon).", "r²SCAN relaxation of the stack in the DFT code, 10 runs (380 atoms): 439 to 1,037 s each on 16 vCPUs (Intel Xeon)."]}